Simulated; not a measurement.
{"formula": "CsAgUSe3", "space_group": "Cmcm", "property": "magnetic ordering temperature, exchange couplings and magnons", "method": {"name": "r²SCAN linear response, with a classical Monte Carlo", "program": "The DFT code and UppASD 6.0.2", "known_error": "Our tests had too few crystals with such spins to give its error."}, "notes": ["These values belong to the calculated collinear order, which may well not be the real one, and another order would have others.", "The spins are turned slightly, with all the electrons free to relax, and the energy is mapped on E = −Σ J e·e over pairs of unit vectors, so a positive J favours parallel spins.", "The response is on a k-mesh of 324 points, with 132 empty bands and a smearing of 0.1 eV.", "The Curie–Weiss temperature is much rougher than an ordering temperature, and can have the wrong sign where couplings compete.", "With the same couplings, quantum spins S would have mean-field and Curie–Weiss temperatures (S + 1)/S times as large as these classical ones.", "The remaining notes are on the crystal's structure and ground state.", "A partly filled 5f shell has several states in r²SCAN, and a calculation can end in one that is up to 0.1 eV per atom above the lowest, with another gap and another ranking of the magnetic orders.", "The ground state's moments on uranium are the spins alone, without the orbital moments that spin–orbit coupling brings. The real moments on uranium, and their order, may be quite different, or they may vanish.", "r²SCAN puts the filled 5f levels of uranium too high and the empty ones too low, so the real gap may be much wider than r²SCAN's.", "The ground state's two gaps alone don't show whether spin–orbit coupling has inverted the bands.", "With spin–orbit coupling a gap in r²SCAN+rVV10 is usually too narrow, unless the bands are inverted, so it needn't be nearer the real one than the gap without.", "r²SCAN+rVV10 can choose the wrong magnetic order, or give one to a crystal that really has none."], "caution": "Some of these results are doubtful; see the notes after them.", "values": {"curie_temperature_K": null}, "structure": {"cell": {"a": 4.271, "b": 15.541, "c": 10.872}, "sites": [["Cs", "4c", 0, 0.2546, 0.25], ["Ag", "4c", 0, 0.5423, 0.25], ["U", "4a", 0, 0, 0], ["Se", "4c", 0, 0.9407, 0.25], ["Se", "8f", 0, 0.3795, 0.5392]], "relaxed_in": "r²SCAN+rVV10", "starting_structure": "a measured one from the Crystallography Open Database"}, "ground_state": {"method": "r²SCAN+rVV10", "program": "dft", "energy_above_hull_meV_per_atom": 0, "magnetic_order": "ferromagnetic", "kind_of_order_is_decided_in_this_method": false}, "notes_on_the_results": {"notes": ["Because of the f moments of U, none of the figures below is given as a value.", "In this calculation it is an insulator. That is judged on a k-mesh, between whose points so narrow a gap may close. Its spins are U 2.00 μB, with what they induce around them. Spin–orbit coupling is left out, and the functional describes the f moments of U badly, so what follows may be far from the truth.", "The chief couplings in meV, each with the first atom's number of such neighbours: U–U +6.89 (2 at 4.27 Å), −2.09 (2 at 5.44 Å), +0.56 (4 at 6.91 Å), −0.02 (4 at 10.07 Å).", "All of one atom's couplings add up to: U +11.6 meV. The model fades them out between 7 and 14 Å, and each sum is of the faded ones, though the chief couplings are given whole.", "Cooled in UppASD, the model ends in another collinear order, 2.0 meV per spin below this order. That gain is 25.8% of the cooled state's energy. In that state the U–U pairs at 5.44 Å that are parallel in this order have a mean cosine of −1.00, and the U–U pairs at 6.91 Å that are parallel in this order have a mean cosine of −1.00.", "In a classical Monte Carlo (UppASD) the cooled state orders at 18 K, against 61 K in mean field. That state isn't the collinear order that was calculated. Couplings from small turns may not hold so far from the calculated order, so they suggest only that turning some spins would lower it. In one direction its order has next to no stiffness, since its layers or chains are hardly coupled or since couplings cancel, and a lone layer or chain of such spins never quite orders. So the Monte Carlo's figure is only an estimate: the temperature at which the order spreads across the finite sample that was simulated, or across one of its layers. Whether and where the real crystal orders would depend on its anisotropy and on quantum fluctuations, which are left out. The Curie–Weiss temperature is +45 K.", "In our tests this response put near neighbours' couplings up to about 4 meV too far in favour of the order that it started from. With couplings as weak as these, that can decide whether the order is stable, and raise its temperature and its magnons' energies and speeds.", "The remaining notes are on the crystal's structure and ground state.", "The magnetic order is undecided, since the states that were compared may fill their orbitals differently."]}, "run_times": {"this_property": ["r²SCAN single point (12 atoms, 40 k-points, spin-polarised, light settings): 76 s on 4 vCPUs (AMD EPYC).", "r²SCAN single point with exchange couplings (12 atoms, 324 k-points, spin-polarised): 20 min on 32 vCPUs (AMD EPYC).", "UppASD, classical Heisenberg Monte Carlo temperature scan with the model's ground state (2 spins and 66 couplings per cell, supercells of some thousands of spins): 32 s on 16 vCPUs (Intel Xeon).", "Together these used 11 vCPU-hours."]}}